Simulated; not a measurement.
{"formula": "NdBrCl2", "space_group": "P2_1/m", "property": "band gap", "method": {"name": "HSE06, without phonons or spin–orbit coupling", "program": "our DFT code"}, "notes": ["Real 4f levels can lie within the gap, and absorb light below it.", "The remaining notes are on the crystal's structure and ground state.", "Nd is calculated as trivalent, with its 4f electrons held in the core, so their moment and levels are left out. Its PAW file is pslibrary's, regenerated with an added f projector that was set by agreement with VASP."], "caution": "The crystal's structure or ground state is in some doubt; see the notes after the results.", "values": {"band_gap_eV": 4.97, "gap_type": "direct", "valence_top_at": "Γ", "conduction_bottom_at": "Γ", "least_direct_gap_eV": 4.97}, "structure": {"cell": {"a": 7.305, "b": 4.297, "c": 7.588, "beta": 117.23}, "sites": [["Nd", "2e", 0.1701, 0.25, 0.3356], ["Br", "2e", 0.7798, 0.25, 0.9233], ["Cl", "2e", 0.1043, 0.25, 0.6878], ["Cl", "2e", 0.5963, 0.25, 0.4015]], "relaxed_in": "r²SCAN+rVV10", "starting_structure": "a calculated one from the Open Quantum Materials Database"}, "ground_state": {"method": "r²SCAN+rVV10", "program": "our DFT code", "energy_above_hull_meV_per_atom": 0, "band_gap_eV": 4.26, "magnetic_order_without_4f_moments": "none"}, "notes_on_the_results": {"notes": ["The remaining notes are on the crystal's structure and ground state.", "Learned potentials relaxed some other structures of this formula and put them higher, and DFT didn't calculate them, so one may still be lower."], "on_the_method": {"known_error": "In our tests on ten ionic halides to which it gave 4 to 6 eV, HSE06 was 1.1 to 2.6 eV narrower than the measured band gap."}}, "run_times": {"this_property": ["Our DFT code, HSE06 single point with band energies (8 atoms, 30 k-points, bands at 7 k-points): 41 s on 16 vCPUs (Intel Xeon)."]}}